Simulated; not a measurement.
{"formula": "Ta10Ga6C", "space_group": "P-31m", "property": "optical response and colour of a metal", "method": {"name": "r²SCAN", "program": "dft", "known_error": "In our tests on 21 metals, its reflectance near 633 nm missed the measured one by 4 percentage points in the median, but by 19 to 28 in copper, TiN and AuAl₂, and in an earlier test by 38 in VN."}, "notes": ["The spectrum is that of independent particles, without local fields or spin–orbit coupling. The free electrons' damping isn't calculated, but taken as 0.1 eV. The transitions between bands are smeared by 0.1 eV, and their lifetimes, which would smooth peaks and dips, are left out.", "A reflectance is a flat surface's at normal incidence, and the colour is that of its mirror reflection in daylight. They and ε are means over polarisations. The film is free-standing and has that mean ε, and the sunlight is AM1.5G. The sphere is far smaller than the wavelength, and a value for a range is a mean over photon energy.", "The lowest plasmon is taken as the first energy at which ε₁ rises through zero with an ε₂ under 2, or under 5 if that zero is sharp. The strongest peak of energy loss can lie far higher. Over 8 eV ε₁ often grazes zero, so the plasmon can be many eV wide, and another zero could have counted. Its energy hasn't been tested against measurement."], "values": {"unscreened_plasma_energy_of_free_electrons_eV": 3.12, "least_unscreened_plasma_energy_over_polarisations_eV": 2.08, "polarisation_of_plasmon_and_onset": "along c", "lowest_plasmon_eV": 20.31, "interband_onset_eV": null, "reflectance_percent": {"450 nm": 50, "550 nm": 55, "633 nm": 53, "650 nm": 52}, "permittivity_at_633_nm": {"ε1": 11, "ε2": 25}, "interband_ε2": {"0.5 eV": 50, "0.75 eV": 40, "1 eV": 30, "1.25 eV": 25, "1.5 eV": 21, "2 eV": 25, "3 eV": 16, "5 eV": 11}, "colour_CIELAB": {"L*": 78, "a*": -2, "b*": 4, "C*": 4}, "sunlight_absorbed_by_an_opaque_piece_percent": 46, "daylight_through_a_10_nm_film_percent": 18, "width_of_hyperbolic_range_eV": 0.0, "absorption_of_a_small_sphere_in_water_um2_per_um3": {"400 to 700 nm": 12, "700 to 1350 nm": 4.9}, "mean_interband_ε2_from_800_to_2500_nm": 32}, "structure": {"cell": {"a": 7.682, "c": 5.259}, "sites": [["Ta", "2c", "1/3", "2/3", 0], ["Ta", "2d", "1/3", "2/3", 0.5], ["Ta", "6k", 0.2366, 0, 0.2494], ["Ga", "6k", 0.4013, 0, 0.7465], ["C", "1a", 0, 0, 0]], "relaxed_in": "r²SCAN", "starting_structure": "a guess, made by putting other elements into another crystal's structure, and relaxing or resizing it with learned potentials"}, "ground_state": {"method": "r²SCAN", "program": "dft", "energy_above_hull_meV_per_atom": 0, "magnetic_order": "none"}, "notes_on_the_results": {"notes": ["The free electrons' plasma energy is 3.12 eV (2.1 across c and 4.5 along c). The plasmon is given for light polarised along c, where the crystal conducts best. That polarisation's ε₁ first rises through zero at 1.24 eV, but with an ε₂ of 26 that is too damped to count as a plasmon. The lowest zero that is sharp, or has little loss, is the plasmon at 20.31 eV.", "Up to 8 eV, the mean ε₂ of the transitions between bands has a local peak of 26 at 2.1 eV. For light polarised along c, the ε₂ of the transitions between bands is already over 1 at 0.3 eV, the lowest energy that is looked at, so no onset is given. A clear window, in which it stays under 1 just above the plasmon, is looked for only where the plasmon lies under 5 eV.", "At 633 nm, depending on the polarisation, it reflects 51% across c and 55% along c, a contrast of 4 points.", "The absorption of a small sphere of it in water has no strong, clear peak between 0.5 and 5 eV, but rises to 39 μm² per μm³ by 5 eV. The sphere's plasmon needs ε₁ near −3.5 and a small ε₂.", "From 0.3 eV, the lowest energy that is looked at, to 1.24 eV, ε₁ is negative for one polarisation and positive for another, and that is the widest of several such stretches. But to count as hyperbolic it has to be larger in size than ε₂ in both, and no such range is 0.05 eV wide. Within that stretch it comes nearest at 0.95 eV, where ε is 8.2 + 32i across c and −9.0 + 34i along c."]}, "run_times": {"this_property": ["r²SCAN single point with independent-particle optics (17 atoms, 288 k-points, 131 empty bands): 72 min on 4 vCPUs (AMD EPYC)."]}}